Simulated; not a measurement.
{"formula": "C13H12F2N2O4", "space_group": "Pc", "property": "relaxed structure and formation energy", "method": {"name": "r²SCAN+rVV10", "program": "dft", "known_error": "On molecular and organic crystals with hydrogen in our tests, none with a Hubbard U, it put 14 formation energies 0.1 eV per atom below their measured enthalpies, and made volumes 5% too small, on average. Its competing phases and elements may have used any of our builds. Put on one zero, their energies agreed within 0.13 meV per atom in nine of ten, but about one magnetic run in fifty ended in another state."}, "notes": ["The hull is built from a list of measured and predicted phases of these elements, in the same method. Most of those were relaxed by a learned potential and then loosely by DFT, which in a few left the potential's cell as it was.", "The formation energy leaves out zero-point energy, which matters with so much hydrogen, and in our tests those of compounds rich in N–H bonds lay 0.06 to 0.19 eV per atom below their measured enthalpies.", "The cohesive energy is relative to free atoms, and not to free molecules.", "An organic compound can lie far above the hull and still keep, since its bonds change only over high barriers.", "The groups are judged by their atoms' distances, and leave out bonds to metals.", "A label such as C1 counts that element's sites, in the structure's order.", "The formation energy is relative to graphite, H₂ molecules, O₂ molecules, N₂ molecules and F₂ molecules.", "Our list of phases has no other structure of this formula, so none was compared.", "In a crystal of molecules, the gap in r²SCAN+rVV10 was typically 35 to 45% narrower than by G₀W₀ in our tests."], "structure": {"cell": {"a": 3.601, "b": 15.598, "c": 10.698, "beta": 92.34}, "sites": [["C", "2a", 0, 0.0026, 0], ["C", "2a", 0.0082, 0.4076, 0.3222], ["C", "2a", 0.0483, 0.0895, 0.0215], ["C", "2a", 0.0866, 0.4203, 0.4493], ["C", "2a", 0.08, 0.3277, 0.2704], ["C", "2a", 0.2294, 0.3525, 0.5194], ["C", "2a", 0.2308, 0.264, 0.3469], ["C", "2a", 0.6359, 0.1921, 0.7315], ["C", "2a", 0.7109, 0.039, 0.7977], ["C", "2a", 0.7642, 0.1258, 0.824], ["C", "2a", 0.8271, 0.02, 0.387], ["C", "2a", 0.8411, 0.4768, 0.2409], ["C", "2a", 0.9336, 0.1521, 0.9372], ["H", "2a", 0.0294, 0.4803, 0.4956], ["H", "2a", 0.0513, 0.4254, 0.858], ["H", "2a", 0.0261, 0.3162, 0.1715], ["H", "2a", 0.093, 0.0458, 0.5666], ["H", "2a", 0.2888, 0.3581, 0.6191], ["H", "2a", 0.2961, 0.2014, 0.3105], ["H", "2a", 0.4757, 0.3227, 0.9128], ["H", "2a", 0.4345, 0.2121, 0.5558], ["H", "2a", 0.4744, 0.3816, 0.0309], ["H", "2a", 0.5765, 0.0178, 0.7111], ["H", "2a", 0.7691, 0.3942, 0.7328], ["H", "2a", 0.9813, 0.2193, 0.9577], ["O", "2a", 0.3137, 0.3513, 0.97], ["O", "2a", 0.5245, 0.1617, 0.623], ["O", "2a", 0.6383, 0.2689, 0.7589], ["O", "2a", 0.6618, 0.4591, 0.143], ["N", "2a", 0.3011, 0.2762, 0.4696], ["N", "2a", 0.8902, 0.443, 0.7813], ["F", "2a", 0.2182, 0.1136, 0.1306], ["F", "2a", 0.7682, 0.1038, 0.3639]], "relaxed_in": "r²SCAN+rVV10", "before_relaxation": {"source": "a measured one from the Crystallography Open Database", "space_group": "Pc", "cell": {"a": 3.736, "b": 15.625, "c": 10.926, "beta": 93.61}, "sites": [["C", "2a", 0, 0.0035, 0], ["C", "2a", 0.0155, 0.4079, 0.3281], ["C", "2a", 0.0463, 0.0906, 0.0197], ["C", "2a", 0.0813, 0.4194, 0.4536], ["C", "2a", 0.0947, 0.3291, 0.2767], ["C", "2a", 0.2214, 0.3518, 0.5228], ["C", "2a", 0.2394, 0.2652, 0.3523], ["C", "2a", 0.6324, 0.1924, 0.7343], ["C", "2a", 0.7116, 0.0392, 0.8006], ["C", "2a", 0.7618, 0.1259, 0.8265], ["C", "2a", 0.83, 0.0187, 0.3892], ["C", "2a", 0.8514, 0.4774, 0.2469], ["C", "2a", 0.9301, 0.1524, 0.9377], ["H", "2a", 0.0132, 0.4702, 0.49], ["H", "2a", 0.0332, 0.429, 0.854], ["H", "2a", 0.0712, 0.318, 0.192], ["H", "2a", 0.0832, 0.0346, 0.557], ["H", "2a", 0.2802, 0.3557, 0.609], ["H", "2a", 0.3032, 0.208, 0.319], ["H", "2a", 0.4452, 0.33, 0.925], ["H", "2a", 0.4562, 0.209, 0.567], ["H", "2a", 0.4692, 0.381, 0.018], ["H", "2a", 0.5942, 0.019, 0.732], ["H", "2a", 0.7882, 0.402, 0.748], ["H", "2a", 0.9612, 0.213, 0.954], ["O", "2a", 0.3259, 0.3519, 0.9759], ["O", "2a", 0.5257, 0.1616, 0.6279], ["O", "2a", 0.6308, 0.2684, 0.7619], ["O", "2a", 0.6774, 0.4595, 0.1507], ["N", "2a", 0.3, 0.2764, 0.4737], ["N", "2a", 0.8982, 0.4429, 0.7872], ["F", "2a", 0.2148, 0.1153, 0.1278], ["F", "2a", 0.7769, 0.1032, 0.3662]]}}, "values": {"formation_energy_eV_per_atom": -0.445, "energy_above_hull_meV_per_atom": 232, "cohesive_energy_eV_per_atom": 5.02, "band_gap_eV": 3.19, "gap_is_direct": false, "least_direct_gap_eV": 3.54, "density_g_per_cm3": 1.65, "volume_Å3_per_atom": 9.1, "magnetic_order": "none", "covalent_groups_of_non_metals_per_formula_unit": {"C7H4F2O2": 1, "C6H6N2O": 1, "H2O": 1}, "dimensions_of_bonding": 0, "is_polar": true, "nearest_neighbours_Å": {"H–O": 0.97, "H–N": 1.01, "C–H": 1.08, "C–O": 1.23, "C–N": 1.33, "C–F": 1.35, "C–C": 1.38}, "neighbours": {"C1, C4, C5, C9 and C13": "1 H at 1.08 Å and 2 C at 1.38 to 1.40 Å (C–C–C 116 to 119°)", "C2 and C10": "3 C at 1.39 to 1.50 Å", "C3 and C11": "1 F at 1.35 Å and 2 C at 1.38 Å", "C6 and C7": "1 H at 1.08 Å, 1 N at 1.33 to 1.34 Å and 1 C at 1.38 Å (N–C–C 122 to 123°)", "C8": "2 O at 1.23 and 1.30 Å (124° apart) and 1 C at 1.49 Å", "C12": "1 O at 1.24 Å, 1 N at 1.33 Å (O–C–N 123°) and 1 C at 1.50 Å", "H1, H3, H4, H5, H6, H10 and H12": "1 C at 1.08 Å", "H2": "1 N at 1.02 Å, facing 1 O at 1.89 Å (N–H···O 158°)", "H7 and H9": "1 O at 0.97 to 0.98 Å, facing 1 O at 1.81 to 1.96 Å (O–H···O 159 to 164°)", "H8": "1 O at 1.11 Å and 1 N at 1.43 Å", "H11": "1 N at 1.01 Å, facing 1 O at 2.03 Å (N–H···O 139°)", "O1": "2 H at 0.97 and 0.98 Å (107° apart)", "O2": "1 H at 1.11 Å and 1 C at 1.30 Å", "O3 and O4": "1 C at 1.23 to 1.24 Å", "N1": "2 C at 1.33 and 1.34 Å (C–N–C 119°) and 1 H at 1.43 Å", "N2": "2 H at 1.01 and 1.02 Å (115° apart) and 1 C at 1.33 Å", "F1 and F2": "1 C at 1.35 Å"}, "lowest_mixture_of_other_formulas": [{"formula": "C", "share_of_atoms": 0.364}, {"formula": "NH4HCO3", "space_group": "Pccn", "share_of_atoms": 0.303, "formation_energy_eV_per_atom": -0.965, "structure_is_from": "the Materials Project"}, {"formula": "NH4HF2", "space_group": "Pmna", "share_of_atoms": 0.242, "formation_energy_eV_per_atom": -1.183, "structure_is_from": "the Materials Project"}, {"formula": "H2O", "space_group": "R-3", "share_of_atoms": 0.091, "formation_energy_eV_per_atom": -1.067, "structure_is_from": "the Materials Project"}], "energy_above_that_mixture_meV_per_atom": 232}, "measured": ["Measured at 150 K: a = 3.736 Å, b = 15.625 Å, c = 10.926 Å and β = 93.61° (Chem.Commun., 2014; COD 7111806). The relaxed volume is 5.7% smaller. In the measured cell, the relaxed fractional coordinates put every atom but H within 0.08 Å of its measured place, and every H within 0.24 Å. A measured place of H is often rough, above all where it was found with X-rays, which hardly see H and put it too near the atom that it is bonded to."], "notes_on_the_results": {"notes": ["DFT reaches this structure both by itself and after a learned potential has taken the relaxation's first steps. No distortion of lower symmetry was looked for, except any that an order of spins or orbitals brings, so the crystal may be unstable against one.", "Its volume ends 6% smaller than in the measured structure from which it began. The calculation leaves out thermal and zero-point expansion.", "The strongest bonds, judged by their lengths, form separate C₁₃H₁₀O₃N₂F₂ and H₂O groups, and the shortest contact between those is H–O at 1.81 Å. Between atoms other than H it is O–O at 2.76 Å.", "No moments survive from a start with parallel spins.", "The band gap is indirect, from the zone-boundary point k = (0, 0.5, 0) to the zone-boundary point k = (0.5, 0.5, 0). The least direct gap lies at the zone-boundary point k = (0, 0.5, 0). Here k is in the reciprocal axes of the conventional cell."]}, "run_times": {"relaxation_and_ground_state": ["The learned potential PET-MAD, first guess at the structure, which DFT may not use (66 atoms): 45 s on 4 vCPUs (AMD EPYC).", "r²SCAN+rVV10 single point, 2 runs (66 atoms, 16 k-points, spin-polarised): 27 to 45 s each on 16 vCPUs (Intel Xeon).", "r²SCAN+rVV10 relaxation, 4 runs (66 atoms): from 17 s (60 k-points, 2 steps) to 43 s (16 k-points, 16 steps) on 16 vCPUs, summing to 1.9 min.", "r²SCAN+rVV10 single point with band energies, 2 runs (66 atoms, 20 k-points): 16 s (bands at 10 k-points) and 46 s (bands at 55 k-points) on 16 vCPUs (Intel Xeon).", "Together these used 69 vCPU-minutes."]}}